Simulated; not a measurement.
{"formula": "Cd3PCl3", "space_group": "Pnma", "property": "refractive index and optical absorption", "method": {"name": "r²SCAN+rVV10 by independent particles, moved to HSE06's gap, without excitons, local fields, phonons or spin–orbit coupling", "program": "dft", "known_error": "In our tests on 54 crystals with direct gaps over 1.2 eV, it missed the refractive index measured below the gap by 3% on average, while Abbe numbers were about a quarter too high, and absorption near the edge was often only half the measured."}, "notes": ["The onsets share the error of HSE06's gap. In our tests on 150 semiconductors to which it gave 1 to 4 eV, HSE06 missed the measured gap by 0.3 eV on average, and was up to about 1 eV too narrow in ionic ones.", "The remaining notes are on the crystal's structure and ground state.", "The gap in r²SCAN+rVV10 is typically 20 to 30% too narrow, by our tests."], "values": {"refractive_index_at_long_wavelengths": 2.13, "electronic_permittivity": 4.52, "refractive_index_at_589_nm": 2.23, "refractive_index_at_589_nm_by_polarisation": {"along a": 2.2, "along b": 2.22, "along c": 2.26}, "birefringence_at_long_wavelengths": 0.059, "birefringence_at_589_nm": 0.064, "abbe_number": 15, "onset_of_direct_absorption_at_1_per_μm_eV": 3.18, "onset_above_band_gap_eV": 0.34, "onset_of_direct_absorption_at_10_per_μm_eV": 4.05, "direct_absorption_at_589_nm_per_μm": 0, "efficiency_of_an_ideal_solar_cell_0.5_μm_thick_by_direct_absorption_percent": 2.9}, "structure": {"cell": {"a": 13.053, "b": 7.916, "c": 6.973}, "sites": [["Cd", "4a", 0, 0, 0], ["Cd", "4c", 0.0863, 0.25, 0.4913], ["Cd", "4c", 0.2533, 0.25, -0.002], ["P", "4c", 0.0801, 0.25, 0.1422], ["Cl", "4c", 0.4173, 0.25, 0.8046], ["Cl", "8d", 0.1704, 0.0195, 0.6975]], "relaxed_in": "r²SCAN+rVV10", "starting_structure": "a calculated one from the Materials Cloud three-dimensional crystals database, as copied in the data set Massive Atomic Diversity"}, "ground_state": {"method": "r²SCAN+rVV10", "program": "dft", "energy_above_hull_meV_per_atom": 6, "magnetic_order": "none"}, "notes_on_the_results": {"notes": ["Every transition is moved up by 0.59 eV, which makes the least direct gap 2.87 eV, as in HSE06. The band gap in HSE06 is 2.84 eV, and without phonons nothing is absorbed between the two.", "The transition across r²SCAN+rVV10's least direct gap, at Γ, is forbidden or nearly so: its Kane energy 2|p|²/m is under 0.01 eV. The first transition at that point whose mean Kane energy is 1 eV or more lies 0.17 eV higher.", "Direct absorption that is under 1 per μm, but can still matter in a thick piece, begins at the least direct gap of 2.87 eV.", "Some polarisation reaches 1 per μm at 3.06 eV, and at 3.52 eV all of them do, a spread of 0.46 eV. By axis, it is first reached at 3.06 eV along a, 3.20 eV along b and 3.52 eV along c.", "Up to 10 eV, the mean ε₂, smoothed by 0.1 eV, has a peak of 7.4 at 5.6 eV.", "Sunlight (AM1.5G) offers 2.8 mA/cm² above the band gap of 2.84 eV, of which a film 500 nm thick on a mirror, with no reflection at its front, absorbs 1.3. With only the radiative loss of a perfect absorber with that gap, a film's efficiency would be 2.9%."]}, "run_times": {"this_property": ["HSE06 single point with band energies (28 atoms, 18 k-points, bands at 7 k-points): 69 s on 32 vCPUs (Intel Xeon).", "r²SCAN+rVV10 single point with independent-particle optics (28 atoms, 24 k-points, 302 bands, k·p interpolation between the k-points): 5.2 min on 4 vCPUs (Intel Xeon).", "r²SCAN+rVV10 single point with independent-particle optics (28 atoms, 24 k-points, 1 k-point for the optics, 49 empty bands): 25 s on 16 vCPUs (AMD EPYC).", "Together these used 64 vCPU-minutes."]}}